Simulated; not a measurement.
{"formula": "CaCu4As3", "space_group": "P4/mmm", "property": "orbital make-up of the electronic states", "method": {"name": "r²SCAN, with Löwdin's projections of the states", "program": "our DFT code", "known_error": "In our tests on 61 crystals, our DFT code and VASP agreed within 0.05 eV on a centre and 1 point on a share nine times in ten, but another choice of orbitals often changes a share by 10 to 60% of itself, and typically moves a centre by 0.1 eV, or by 0.3 for an early metal's d and 0.7 for a metal's p."}, "notes": ["Our DFT code projects the states on free atoms' orbitals, made orthogonal by Löwdin's method, and our own script averages over energy, so counts and shares are approximate.", "A shell's centre is the mean energy of the middle 80% of its filled states, over all its element's atoms, and its marks are the means around their 10% and 90% points. Its count includes its share of the bonds, so a formally empty shell has one too.", "Energies are from the Fermi level, and states are counted down to −12 eV, or −17 for As 4s and As 4p. A shell may have gaps between its marks, so its centre is a mean and needn't be a level. Weight in a distant band can pull a mark far out, and the centre too.", "Densities of states are of both spins, and are converged to about 5%, except beside narrow peaks and in dips. Those at the Fermi level are averaged over about 0.1 eV, so beside a steep edge they take in its tail.", "The rest of the states lies in shells that aren't named, such as most elements' outer s, or in no orbital, as between the atoms. Most metals' empty p shells aren't projected on, so their neighbours' counts and shares take in part of that weight.", "The empty d shell of Ca is projected on for the shares, and not for the counts.", "The d shell of Ca is wide enough to take in part of the neighbours' states, so its weight at the Fermi level can be too high."], "values": {"filled_shells": {"Cu 3d": {"electrons_per_atom": 9.7, "centre_eV": -3.29, "lower_mark_eV": -4.6, "upper_mark_eV": -2.1}, "As 4s": {"electrons_per_atom": 1.7, "centre_eV": -11.96, "lower_mark_eV": -13.4, "upper_mark_eV": -5.8}, "As 4p": {"electrons_per_atom": 4.2, "centre_eV": -4.19, "lower_mark_eV": -6.5, "upper_mark_eV": -1.0}}, "states_at_the_fermi_level_per_eV_per_atom": 0.26, "mean_states_per_eV_per_atom_in_ranges_from_the_fermi_level": {"−1.5 to 0 eV": 0.38, "−0.3 to 0 eV": 0.28, "0 to 0.3 eV": 0.24, "0 to 1.5 eV": 0.22}, "shares_at_the_fermi_level_percent": {"As 4p": 57, "Cu 3d": 28, "Ca 3d": 5, "As 4s": 3, "the rest": 8}, "states_at_the_fermi_level_per_eV_per_atom_of_its_element": {"Ca 3d": 0.1, "Cu 3d": 0.15, "As 4s": 0.022, "As 4p": 0.4}}, "structure": {"cell": {"a": 4.112, "c": 7.889}, "sites": [["Ca", "1a", 0, 0, 0], ["Cu", "4i", 0, 0.5, 0.3244], ["As", "1b", 0, 0, 0.5], ["As", "2h", 0.5, 0.5, 0.16]], "relaxed_in": "r²SCAN", "starting_structure": "a calculated one from the Alexandria database"}, "ground_state": {"method": "r²SCAN", "program": "our DFT code", "energy_above_hull_meV_per_atom": 18, "magnetic_order": "none"}, "notes_on_the_results": {"notes": ["Within 1.5 eV of the Fermi level the density of states, per eV and atom and averaged over about 0.1 eV, is highest (0.64) at the lower end of that range. Within 1.5 eV of the Fermi level it is lowest (0.17) at +0.45 eV."]}, "run_times": {"this_property": ["Our DFT code, r²SCAN single point with density of states, 2 runs (8 atoms, 405 k-points, 2,304-point k-mesh for the density of states): 15 to 20 s each on 16 vCPUs (AMD EPYC).", "Of these, the runs added for the analysis of the shells (methods run: r²SCAN) used 4.0 vCPU-minutes.", "Of these, the runs added for the analysis of the Fermi level (methods run: r²SCAN) used 5.3 vCPU-minutes.", "A calculation may also rest on runs that weren't added for it."]}}